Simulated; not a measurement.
{"formula": "Sr2IrInC", "space_group": "P4/mmm", "property": "band gap", "method": {"name": "HSE06, without phonons or spin–orbit coupling", "program": "dft", "known_error": "In our tests HSE06 closed several narrow gaps, of up to 0.3 eV, and an optical one of 0.75 eV. A zero can also be false where the real crystal has a lower symmetry."}, "values": {"band_gap_eV": 0.0, "band_gap_with_spin_orbit_eV": null}, "structure": {"cell": {"a": 5.554, "c": 3.879}, "sites": [["Sr", "2e", 0, 0.5, 0.5], ["Ir", "1a", 0, 0, 0], ["In", "1c", 0.5, 0.5, 0], ["C", "1b", 0, 0, 0.5]], "relaxed_in": "r²SCAN", "starting_structure": "a calculated one from the Alexandria database"}, "ground_state": {"method": "r²SCAN", "program": "dft", "energy_above_hull_meV_per_atom": 92, "band_gap_eV": 0.0, "band_gap_with_spin_orbit_eV": 0.0, "magnetic_order": "none"}, "notes_on_the_results": {"notes": ["HSE06 with spin–orbit coupling wasn't run, since so plain a metal would have no gap with it either."]}, "run_times": {"this_property": ["HSE06 single point with band energies (5 atoms, 175 k-points, bands at 9 k-points): 13 s on 16 vCPUs (AMD EPYC)."]}}